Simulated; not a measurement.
{"formula": "MoPdP2", "space_group": "P6_3/mmc", "property": "Bader charges", "method": {"name": "r²SCAN, with Bader's analysis of the density", "program": "our DFT code", "known_error": "In our tests on over 100 crystals, our DFT code's and VASP's mean charges of an element differed by 0.01 e in the median, and by about 0.3 e at most, in perchlorates, where our DFT code's match a calculation with all the electrons."}, "notes": ["A Bader charge is not an oxidation state: in a salt it's usually smaller, and in an alloy it also counts how the atoms share the space.", "Our own script averages the atoms' charges, and gives any maximum of the density on a bond between two like atoms of a non-metal or metalloid to those atoms.", "Electrons between the atoms, as in an electride, count as an atom's unless the density has a maximum there."], "values": {"mean_charges_e": {"Mo": 0.97, "Pd": 0.05, "P": -0.51}, "mean_basin_volumes_Å3": {"Mo": 13.6, "Pd": 15.0, "P": 15.8}}, "structure": {"cell": {"a": 3.424, "c": 11.867}, "sites": [["Mo", "2b", 0, 0, 0.25], ["Pd", "2a", 0, 0, 0], ["P", "4f", "1/3", "2/3", 0.1276]], "relaxed_in": "r²SCAN", "starting_structure": "a calculated one from the Alexandria database"}, "ground_state": {"method": "r²SCAN", "program": "our DFT code", "energy_above_hull_meV_per_atom": 76, "magnetic_order": "none"}, "run_times": {"this_property": ["Our DFT code, r²SCAN single point with Bader charges (8 atoms, 1,125 k-points): 21 s on 4 vCPUs (AMD EPYC)."]}}